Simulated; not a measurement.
{"material": "amorphous Er₀.₆La₀.₄O₁.₅ on 4H-SiC", "family": "amorphous insulators on GaN and silicon carbide", "design": {"channel": "4H-SiC", "host": "Er", "guest": "La", "share": 0.4, "nitrogen": 0}, "what": "one periodic stack of partly crystallised Er₀.₆La₀.₄O₁.₅ and 4H-SiC(0001), with two interfaces", "formula": "Er22La14C120H24O66Si120", "method": "Quenched from the melt with the learned potential PET-MAD, and partly relaxed in r²SCAN (our DFT code) with the channel's inner planes held. The barriers use this stack's line-up, HSE06 edges for the channel, and dielectric-dependent PBE0 edges for the vibrating glass. The channel is two mirrored halves, whose backs are capped with hydrogen and face each other across a gap.", "check_against_measurements": {"summary": "Barriers for holes were compared with 18 photoemission values from three groups, mostly of simple oxides on GaN. A change of insulator within one group's values was 0.63 eV off, against 1.03 eV for predicting no change, but among the metal oxides alone it was hardly better than predicting no change. Barriers for electrons failed the same check (1.6 eV off, no better than no change), and oxynitrides, the interface's own dipole and the other properties are unchecked.", "properties": {"barrier for holes": {"bar": "missed, with an error in a change of 0.63 eV, where 0.5 was allowed and predicting no change gives 1.03", "least_change_taken_as_resolved": "0.65 eV"}}, "failed": {"barrier for electrons": "an error in a change of 1.63 eV, against a bar of 0.50 and 1.60 for predicting no change"}}, "known_limit": "Against 12 measured cases on GaN and SiC, ten of this method's conduction edges were within about 0.8 eV, as often high as low. MgO's was about 3 eV too low, and that of an oxide of Al and Ti 1.5 eV too high. So a change in the barrier for electrons between insulators was no better than predicting none. Where our DFT code holds a lanthanide's 4f shell in the core, it uses pslibrary's PAW files with an added f projector. That projector was set by agreement with VASP, so a repeat in VASP isn't wholly independent.", "caveats": ["The learned potential treated Er as Y. DFT has Er with its 4f shell in the core, so the edges leave out any 4f levels.", "By our own rule, a cell is partly crystallised if its cations' strongest Bragg peak is over half a perfect crystal's. Glassy ones have 0.15 to 0.4 of it, and some lie between.", "The hybrid's gaps of these glasses can miss those of real films by about 2 eV either way. Silica's is 9.9 eV against a measured 8.9 (Afanas'ev and Stesmans, 2000), and MgO's barriers on GaN are 2.3 eV for holes and 0.1 for electrons, against a measured 1.2 and 2.8 (Supardan and colleagues, 2019)."], "quench_ps": 13.8, "partly_crystallised": true, "strongest_bragg_peak_of_the_cations": 0.549, "barriers_ev": {"electrons": 0.91, "holes": 1.403}, "r2scan_gap_at_one_k_point_ev": 0.893, "largest_force_left_ev_angstrom": 0.151, "structure_from_learned_potential": {"lattice_angstrom": [[9.228, 5.328, 0.0], [-9.228, 5.328, 0.0], [0.0, 0.0, 46.096]], "sites_fractional": [["Si", 0.0025, 0.4994, 0.5949], ["Si", 0.1673, 0.8409, 0.5977], ["Si", 0.0002, 0.0058, 0.5935], ["Si", 0.1681, 0.3376, 0.5893], ["Si", 0.3341, 0.673, 0.5957], ["Si", 0.3341, 0.1763, 0.5952], ["Si", 0.5056, 0.5048, 0.5973], ["Si", 0.6706, 0.8385, 0.5967], ["Si", 0.4969, 0.0057, 0.5961], ["Si", 0.6713, 0.3337, 0.595], ["Si", 0.835, 0.6667, 0.595], ["Si", 0.8382, 0.1691, 0.5939], ["C", 0.1673, 0.6725, 0.5821], ["C", 0.3312, 0.0053, 0.5818], ["C", 0.1678, 0.1703, 0.5795], ["C", 0.3383, 0.506, 0.5818], ["C", 0.502, 0.8386, 0.5824], ["C", 0.504, 0.3385, 0.5818], ["C", 0.6688, 0.6703, 0.5819], ["C", 0.8332, 0.0014, 0.5802], ["C", 0.6681, 0.1666, 0.5811], ["C", 0.8364, 0.5014, 0.5809], ["C", 0.0011, 0.8366, 0.5818], ["C", 0.0011, 0.3358, 0.5791], ["Si", 0.1667, 0.6685, 0.5407], ["Si", 0.3327, 0.0006, 0.5406], ["Si", 0.1669, 0.167, 0.539], ["Si", 0.3347, 0.5013, 0.5401], ["Si", 0.5006, 0.8346, 0.5408], ["Si", 0.501, 0.3345, 0.5406], ["Si", 0.6669, 0.6672, 0.5407], ["Si", 0.8324, 0.9994, 0.5398], ["Si", 0.6664, 0.1661, 0.5402], ["Si", 0.8338, 0.5003, 0.5401], ["Si", 0.0004, 0.8335, 0.5405], ["Si", 0.9999, 0.3337, 0.5389], ["C", 0.1667, 0.5, 0.5263], ["C", 0.3333, 0.8333, 0.5263], ["C", 0.1667, 1.0, 0.5263], ["C", 0.3333, 0.3333, 0.5263], ["C", 0.5, 0.6667, 0.5263], ["C", 0.5, 0.1667, 0.5263], ["C", 0.6667, 0.5, 0.5263], ["C", 0.8333, 0.8333, 0.5263], ["C", 0.6667, 1.0, 0.5263], ["C", 0.8333, 0.3333, 0.5263], ["C", 0.0, 0.6667, 0.5263], ["C", 0.0, 0.1667, 0.5263], ["Si", 0.1667, 0.5, 0.4853], ["Si", 0.3333, 0.8333, 0.4853], ["Si", 0.1667, 1.0, 0.4853], ["Si", 0.3333, 0.3333, 0.4853], ["Si", 0.5, 0.6667, 0.4853], ["Si", 0.5, 0.1667, 0.4853], ["Si", 0.6667, 0.5, 0.4853], ["Si", 0.8333, 0.8333, 0.4853], ["Si", 0.6667, 1.0, 0.4853], ["Si", 0.8333, 0.3333, 0.4853], ["Si", 0.0, 0.6667, 0.4853], ["Si", 0.0, 0.1667, 0.4853], ["C", 0.1667, 0.6667, 0.4716], ["C", 0.3333, 0.0, 0.4716], ["C", 0.1667, 0.1667, 0.4716], ["C", 0.3333, 0.5, 0.4716], ["C", 0.5, 0.8333, 0.4716], ["C", 0.5, 0.3333, 0.4716], ["C", 0.6667, 0.6667, 0.4716], ["C", 0.8333, 0.0, 0.4716], ["C", 0.6667, 0.1667, 0.4716], ["C", 0.8333, 0.5, 0.4716], ["C", 0.0, 0.8333, 0.4716], ["C", 0.0, 0.3333, 0.4716], ["Si", 0.1667, 0.6667, 0.4306], ["Si", 0.3333, 0.0, 0.4306], ["Si", 0.1667, 0.1667, 0.4306], ["Si", 0.3333, 0.5, 0.4306], ["Si", 0.5, 0.8333, 0.4306], ["Si", 0.5, 0.3333, 0.4306], ["Si", 0.6667, 0.6667, 0.4306], ["Si", 0.8333, 0.0, 0.4306], ["Si", 0.6667, 0.1667, 0.4306], ["Si", 0.8333, 0.5, 0.4306], ["Si", 0.0, 0.8333, 0.4306], ["Si", 0.0, 0.3333, 0.4306], ["C", 1.0, 0.5, 0.4171], ["C", 0.1667, 0.8333, 0.4171], ["C", 0.0, 0.0, 0.4171], ["C", 0.1667, 0.3333, 0.4171], ["C", 0.3333, 0.6667, 0.4171], ["C", 0.3333, 0.1667, 0.4171], ["C", 0.5, 0.5, 0.4171], ["C", 0.6667, 0.8333, 0.4171], ["C", 0.5, 1.0, 0.4171], ["C", 0.6667, 0.3333, 0.4171], ["C", 0.8333, 0.6667, 0.4171], ["C", 0.8333, 0.1667, 0.4171], ["Si", 1.0, 0.5, 0.376], ["Si", 0.1667, 0.8333, 0.376], ["Si", 0.0, 0.0, 0.376], ["Si", 0.1667, 0.3333, 0.376], ["Si", 0.3333, 0.6667, 0.376], ["Si", 0.3333, 0.1667, 0.376], ["Si", 0.5, 0.5, 0.376], ["Si", 0.6667, 0.8333, 0.376], ["Si", 0.5, 1.0, 0.376], ["Si", 0.6667, 0.3333, 0.376], ["Si", 0.8333, 0.6667, 0.376], ["Si", 0.8333, 0.1667, 0.376], ["C", 0.1667, 0.6667, 0.3623], ["C", 0.3333, 0.0, 0.3623], ["C", 0.1667, 0.1667, 0.3623], ["C", 0.3333, 0.5, 0.3623], ["C", 0.5, 0.8333, 0.3623], ["C", 0.5, 0.3333, 0.3623], ["C", 0.6667, 0.6667, 0.3623], ["C", 0.8333, 0.0, 0.3623], ["C", 0.6667, 0.1667, 0.3623], ["C", 0.8333, 0.5, 0.3623], ["C", 0.0, 0.8333, 0.3623], ["C", 0.0, 0.3333, 0.3623], ["H", 0.1667, 0.6667, 0.3391], ["H", 0.3333, 0.0, 0.3391], ["H", 0.1667, 0.1667, 0.3391], ["H", 0.3333, 0.5, 0.3391], ["H", 0.5, 0.8333, 0.3391], ["H", 0.5, 0.3333, 0.3391], ["H", 0.6667, 0.6667, 0.3391], ["H", 0.8333, 0.0, 0.3391], ["H", 0.6667, 0.1667, 0.3391], ["H", 0.8333, 0.5, 0.3391], ["H", 0.0, 0.8333, 0.3391], ["H", 0.0, 0.3333, 0.3391], ["Si", 0.998, 0.504, 0.0004], ["Si", 0.1648, 0.8319, 0.0053], ["Si", 0.0046, 0.0034, 0.999], ["Si", 0.1653, 0.3387, 0.9982], ["Si", 0.3296, 0.6722, 1.0], ["Si", 0.3361, 0.168, 0.9967], ["Si", 0.4988, 0.5052, 0.9965], ["Si", 0.6666, 0.8353, 0.9983], ["Si", 0.5025, 0.0009, 0.0083], ["Si", 0.6653, 0.3384, 0.9989], ["Si", 0.836, 0.6693, 0.0009], ["Si", 0.8374, 0.171, 0.9975], ["C", 0.1648, 0.6669, 0.0156], ["C", 0.335, 0.0022, 0.0138], ["C", 0.1708, 0.1709, 0.0121], ["C", 0.3333, 0.5051, 0.0125], ["C", 0.5015, 0.8341, 0.0146], ["C", 0.4976, 0.3359, 0.0122], ["C", 0.6663, 0.6693, 0.0127], ["C", 0.8346, 0.0023, 0.0122], ["C", 0.6686, 0.17, 0.0128], ["C", 0.8309, 0.5005, 0.0145], ["C", 0.001, 0.8375, 0.0151], ["C", 0.9987, 0.3356, 0.0135], ["Si", 0.1658, 0.6658, 0.0557], ["Si", 0.3329, 0.0008, 0.0556], ["Si", 0.1679, 0.1683, 0.0535], ["Si", 0.3333, 0.5003, 0.0536], ["Si", 0.5006, 0.8324, 0.0556], ["Si", 0.4991, 0.3346, 0.0534], ["Si", 0.6662, 0.6667, 0.0538], ["Si", 0.8341, 0.0005, 0.0537], ["Si", 0.6683, 0.1683, 0.055], ["Si", 0.8324, 0.4998, 0.0547], ["Si", 0.9999, 0.8339, 0.0554], ["Si", 0.9999, 0.3333, 0.0541], ["C", 0.1667, 0.5, 0.0682], ["C", 0.3333, 0.8333, 0.0682], ["C", 0.1667, 1.0, 0.0682], ["C", 0.3333, 0.3333, 0.0682], ["C", 0.5, 0.6667, 0.0682], ["C", 0.5, 0.1667, 0.0682], ["C", 0.6667, 0.5, 0.0682], ["C", 0.8333, 0.8333, 0.0682], ["C", 0.6667, 1.0, 0.0682], ["C", 0.8333, 0.3333, 0.0682], ["C", 0.0, 0.6667, 0.0682], ["C", 0.0, 0.1667, 0.0682], ["Si", 0.1667, 0.5, 0.1092], ["Si", 0.3333, 0.8333, 0.1092], ["Si", 0.1667, 1.0, 0.1092], ["Si", 0.3333, 0.3333, 0.1092], ["Si", 0.5, 0.6667, 0.1092], ["Si", 0.5, 0.1667, 0.1092], ["Si", 0.6667, 0.5, 0.1092], ["Si", 0.8333, 0.8333, 0.1092], ["Si", 0.6667, 1.0, 0.1092], ["Si", 0.8333, 0.3333, 0.1092], ["Si", 0.0, 0.6667, 0.1092], ["Si", 0.0, 0.1667, 0.1092], ["C", 0.1667, 0.6667, 0.1229], ["C", 0.3333, 0.0, 0.1229], ["C", 0.1667, 0.1667, 0.1229], ["C", 0.3333, 0.5, 0.1229], ["C", 0.5, 0.8333, 0.1229], ["C", 0.5, 0.3333, 0.1229], ["C", 0.6667, 0.6667, 0.1229], ["C", 0.8333, 0.0, 0.1229], ["C", 0.6667, 0.1667, 0.1229], ["C", 0.8333, 0.5, 0.1229], ["C", 0.0, 0.8333, 0.1229], ["C", 0.0, 0.3333, 0.1229], ["Si", 0.1667, 0.6667, 0.1639], ["Si", 0.3333, 0.0, 0.1639], ["Si", 0.1667, 0.1667, 0.1639], ["Si", 0.3333, 0.5, 0.1639], ["Si", 0.5, 0.8333, 0.1639], ["Si", 0.5, 0.3333, 0.1639], ["Si", 0.6667, 0.6667, 0.1639], ["Si", 0.8333, 0.0, 0.1639], ["Si", 0.6667, 0.1667, 0.1639], ["Si", 0.8333, 0.5, 0.1639], ["Si", 0.0, 0.8333, 0.1639], ["Si", 0.0, 0.3333, 0.1639], ["C", 1.0, 0.5, 0.1774], ["C", 0.1667, 0.8333, 0.1774], ["C", 0.0, 0.0, 0.1774], ["C", 0.1667, 0.3333, 0.1774], ["C", 0.3333, 0.6667, 0.1774], ["C", 0.3333, 0.1667, 0.1774], ["C", 0.5, 0.5, 0.1774], ["C", 0.6667, 0.8333, 0.1774], ["C", 0.5, 1.0, 0.1774], ["C", 0.6667, 0.3333, 0.1774], ["C", 0.8333, 0.6667, 0.1774], ["C", 0.8333, 0.1667, 0.1774], ["Si", 1.0, 0.5, 0.2185], ["Si", 0.1667, 0.8333, 0.2185], ["Si", 0.0, 0.0, 0.2185], ["Si", 0.1667, 0.3333, 0.2185], ["Si", 0.3333, 0.6667, 0.2185], ["Si", 0.3333, 0.1667, 0.2185], ["Si", 0.5, 0.5, 0.2185], ["Si", 0.6667, 0.8333, 0.2185], ["Si", 0.5, 1.0, 0.2185], ["Si", 0.6667, 0.3333, 0.2185], ["Si", 0.8333, 0.6667, 0.2185], ["Si", 0.8333, 0.1667, 0.2185], ["C", 0.1667, 0.6667, 0.2322], ["C", 0.3333, 0.0, 0.2322], ["C", 0.1667, 0.1667, 0.2322], ["C", 0.3333, 0.5, 0.2322], ["C", 0.5, 0.8333, 0.2322], ["C", 0.5, 0.3333, 0.2322], ["C", 0.6667, 0.6667, 0.2322], ["C", 0.8333, 0.0, 0.2322], ["C", 0.6667, 0.1667, 0.2322], ["C", 0.8333, 0.5, 0.2322], ["C", 0.0, 0.8333, 0.2322], ["C", 0.0, 0.3333, 0.2322], ["H", 0.1667, 0.6667, 0.2554], ["H", 0.3333, 0.0, 0.2554], ["H", 0.1667, 0.1667, 0.2554], ["H", 0.3333, 0.5, 0.2554], ["H", 0.5, 0.8333, 0.2554], ["H", 0.5, 0.3333, 0.2554], ["H", 0.6667, 0.6667, 0.2554], ["H", 0.8333, 0.0, 0.2554], ["H", 0.6667, 0.1667, 0.2554], ["H", 0.8333, 0.5, 0.2554], ["H", 0.0, 0.8333, 0.2554], ["H", 0.0, 0.3333, 0.2554], ["O", 0.2584, 0.5385, 0.9098], ["Er", 0.6876, 0.4774, 0.6621], ["O", 0.8411, 0.1666, 0.784], ["O", 0.8938, 0.9067, 0.8468], ["O", 0.5134, 0.514, 0.6327], ["O", 0.0131, 0.2116, 0.909], ["Er", 0.6734, 0.499, 0.7896], ["Er", 0.9634, 0.5949, 0.7309], ["O", 0.1671, 0.8499, 0.634], ["O", 0.503, 0.3457, 0.9135], ["O", 0.2479, 0.2739, 0.7359], ["O", 0.762, 0.3769, 0.8113], ["O", 0.6745, 0.6701, 0.6848], ["O", 0.0302, 0.6447, 0.7803], ["O", 0.1125, 0.2183, 0.8158], ["La", 0.0045, 0.4193, 0.7956], ["O", 0.9536, 0.7924, 0.7176], ["La", 0.7213, 0.5415, 0.928], ["O", 0.5431, 0.2562, 0.682], ["Er", 0.3306, 0.0633, 0.6628], ["O", 0.1563, 0.3445, 0.9635], ["Er", 0.2475, 0.4955, 0.7285], ["O", 0.1464, 0.7945, 0.8448], ["O", 0.0042, 0.0229, 0.6283], ["O", 0.2555, 0.4932, 0.6814], ["O", 0.0826, 0.4401, 0.8483], ["O", 0.6483, 0.8386, 0.9633], ["Er", 0.5182, 0.2561, 0.7285], ["O", 0.434, 0.9172, 0.9119], ["O", 0.8581, 0.6809, 0.9667], ["O", 0.0106, 0.4786, 0.6294], ["La", 0.1019, 0.8362, 0.9383], ["Er", 0.1142, 0.0188, 0.727], ["O", 0.3401, 0.1428, 0.9619], ["O", 0.0109, 0.4029, 0.7431], ["La", 0.6004, 0.1178, 0.7937], ["O", 0.8377, 0.6594, 0.6304], ["Er", 0.4955, 0.6858, 0.6624], ["O", 0.8605, 0.1761, 0.6286], ["O", 0.6383, 0.8388, 0.893], ["O", 0.3996, 0.8778, 0.7754], ["Er", 0.998, 0.395, 0.9307], ["La", 0.8424, 0.9835, 0.9296], ["O", 0.5241, 0.5268, 0.8217], ["La", 0.98, 0.1666, 0.86], ["Er", 0.7251, 0.7302, 0.7315], ["O", 0.7492, 0.5966, 0.8708], ["Er", 0.2727, 0.257, 0.781], ["O", 0.269, 0.4779, 0.7866], ["O", 0.5167, 0.8886, 0.6844], ["O", 0.7087, 0.5051, 0.7417], ["O", 0.4116, 0.0241, 0.8276], ["Er", 0.5479, 0.964, 0.8641], ["O", 0.3281, 0.708, 0.9666], ["Er", 0.452, 0.7368, 0.9282], ["O", 0.129, 0.0625, 0.6802], ["La", 0.8898, 0.9767, 0.7948], ["O", 0.035, 0.6412, 0.9036], ["La", 0.9058, 0.8485, 0.6628], ["La", 0.1329, 0.6347, 0.6643], ["O", 0.4789, 0.6897, 0.7376], ["O", 0.8901, 0.8035, 0.9161], ["O", 0.199, 0.6828, 0.7178], ["O", 0.6783, 0.8424, 0.6323], ["O", 0.6262, 0.1315, 0.7385], ["O", 0.5211, 0.1558, 0.8786], ["O", 0.6817, 0.328, 0.6298], ["Er", 0.2991, 0.4438, 0.8377], ["O", 0.1436, 0.0104, 0.7784], ["O", 0.8953, 0.5311, 0.6852], ["O", 0.7602, 0.1542, 0.8572], ["O", 0.663, 0.335, 0.9643], ["O", 0.3287, 0.0308, 0.7167], ["La", 0.0977, 0.2499, 0.6568], ["O", 0.0132, 0.9934, 0.9643], ["Er", 0.2041, 0.8547, 0.798], ["La", 0.7364, 0.3611, 0.8639], ["O", 0.905, 0.1762, 0.6881], ["O", 0.4004, 0.6808, 0.8513], ["O", 0.1669, 0.9846, 0.8971], ["O", 0.319, 0.1934, 0.6299], ["O", 0.3328, 0.6726, 0.6308], ["Er", 0.4146, 0.8786, 0.7256], ["O", 0.2687, 0.2773, 0.8684], ["O", 0.4843, 0.0182, 0.6312], ["O", 0.0064, 0.5262, 0.9661], ["O", 0.7195, 0.729, 0.7807], ["Er", 0.8535, 0.1729, 0.7341], ["O", 0.779, 0.3417, 0.9124], ["O", 0.4892, 0.2775, 0.7778], ["O", 0.499, 0.514, 0.9614], ["Er", 0.3109, 0.0953, 0.8621], ["La", 0.483, 0.7136, 0.789], ["Er", 0.6512, 0.7282, 0.853], ["O", 0.6411, 0.8984, 0.8216], ["Er", 0.9728, 0.786, 0.8729], ["O", 0.8785, 0.9822, 0.7422], ["La", 0.2818, 0.3172, 0.9231], ["Er", 0.5401, 0.174, 0.9271], ["O", 0.8382, 0.1764, 0.9626], ["La", 0.687, 0.126, 0.6625], ["Er", 0.1934, 0.6421, 0.8724]]}, "structure_after_r2scan": {"lattice_angstrom": [[9.228, 5.328, 0.0], [-9.228, 5.328, 0.0], [0.0, 0.0, 46.096]], "sites_fractional": [["Si", 0.0015, 0.4976, 0.5946], ["Si", 0.1664, 0.8348, 0.5978], ["Si", 0.9952, 0.9958, 0.5949], ["Si", 0.1677, 0.3346, 0.5854], ["Si", 0.3341, 0.6683, 0.5954], ["Si", 0.3345, 0.171, 0.5958], ["Si", 0.5058, 0.4995, 0.597], ["Si", 0.6669, 0.8345, 0.5962], ["Si", 0.4964, 0.0012, 0.5959], ["Si", 0.6707, 0.3294, 0.595], ["Si", 0.8315, 0.661, 0.5945], ["Si", 0.8377, 0.1644, 0.5944], ["C", 0.1677, 0.6687, 0.5821], ["C", 0.3304, 0.0014, 0.5821], ["C", 0.1652, 0.1652, 0.581], ["C", 0.3376, 0.5013, 0.5817], ["C", 0.4998, 0.8346, 0.5819], ["C", 0.5027, 0.3335, 0.5819], ["C", 0.6666, 0.6669, 0.5817], ["C", 0.8324, 0.9973, 0.5806], ["C", 0.6682, 0.1629, 0.5813], ["C", 0.835, 0.4973, 0.5806], ["C", 0.9999, 0.8312, 0.582], ["C", 0.0001, 0.3325, 0.5793], ["Si", 0.1669, 0.6684, 0.5408], ["Si", 0.3328, 0.9999, 0.5408], ["Si", 0.1661, 0.1655, 0.5392], ["Si", 0.3352, 0.5011, 0.5395], ["Si", 0.5001, 0.8342, 0.5408], ["Si", 0.5012, 0.3335, 0.5407], ["Si", 0.6667, 0.6666, 0.5407], ["Si", 0.832, 0.9984, 0.5401], ["Si", 0.6665, 0.1652, 0.5404], ["Si", 0.8336, 0.4998, 0.5401], ["Si", 0.9998, 0.8324, 0.5407], ["Si", 0.9989, 0.333, 0.5386], ["C", 0.1667, 0.5, 0.5263], ["C", 0.3333, 0.8333, 0.5263], ["C", 0.1667, 1.0, 0.5263], ["C", 0.3333, 0.3333, 0.5263], ["C", 0.5, 0.6667, 0.5263], ["C", 0.5, 0.1667, 0.5263], ["C", 0.6667, 0.5, 0.5263], ["C", 0.8333, 0.8333, 0.5263], ["C", 0.6667, 1.0, 0.5263], ["C", 0.8333, 0.3333, 0.5263], ["C", 0.0, 0.6667, 0.5263], ["C", 0.0, 0.1667, 0.5263], ["Si", 0.1667, 0.5, 0.4853], ["Si", 0.3333, 0.8333, 0.4853], ["Si", 0.1667, 1.0, 0.4853], ["Si", 0.3333, 0.3333, 0.4853], ["Si", 0.5, 0.6667, 0.4853], ["Si", 0.5, 0.1667, 0.4853], ["Si", 0.6667, 0.5, 0.4853], ["Si", 0.8333, 0.8333, 0.4853], ["Si", 0.6667, 1.0, 0.4853], ["Si", 0.8333, 0.3333, 0.4853], ["Si", 0.0, 0.6667, 0.4853], ["Si", 0.0, 0.1667, 0.4853], ["C", 0.1667, 0.6667, 0.4716], ["C", 0.3333, 0.0, 0.4716], ["C", 0.1667, 0.1667, 0.4716], ["C", 0.3333, 0.5, 0.4716], ["C", 0.5, 0.8333, 0.4716], ["C", 0.5, 0.3333, 0.4716], ["C", 0.6667, 0.6667, 0.4716], ["C", 0.8333, 0.0, 0.4716], ["C", 0.6667, 0.1667, 0.4716], ["C", 0.8333, 0.5, 0.4716], ["C", 0.0, 0.8333, 0.4716], ["C", 0.0, 0.3333, 0.4716], ["Si", 0.1667, 0.6667, 0.4306], ["Si", 0.3333, 0.0, 0.4306], ["Si", 0.1667, 0.1667, 0.4306], ["Si", 0.3333, 0.5, 0.4306], ["Si", 0.5, 0.8333, 0.4306], ["Si", 0.5, 0.3333, 0.4306], ["Si", 0.6667, 0.6667, 0.4306], ["Si", 0.8333, 0.0, 0.4306], ["Si", 0.6667, 0.1667, 0.4306], ["Si", 0.8333, 0.5, 0.4306], ["Si", 0.0, 0.8333, 0.4306], ["Si", 0.0, 0.3333, 0.4306], ["C", 1.0, 0.5, 0.4171], ["C", 0.1667, 0.8333, 0.4171], ["C", 0.0, 0.0, 0.4171], ["C", 0.1667, 0.3333, 0.4171], ["C", 0.3333, 0.6667, 0.4171], ["C", 0.3333, 0.1667, 0.4171], ["C", 0.5, 0.5, 0.4171], ["C", 0.6667, 0.8333, 0.4171], ["C", 0.5, 1.0, 0.4171], ["C", 0.6667, 0.3333, 0.4171], ["C", 0.8333, 0.6667, 0.4171], ["C", 0.8333, 0.1667, 0.4171], ["Si", 1.0, 0.5, 0.376], ["Si", 0.1667, 0.8333, 0.376], ["Si", 0.0, 0.0, 0.376], ["Si", 0.1667, 0.3333, 0.376], ["Si", 0.3333, 0.6667, 0.376], ["Si", 0.3333, 0.1667, 0.376], ["Si", 0.5, 0.5, 0.376], ["Si", 0.6667, 0.8333, 0.376], ["Si", 0.5, 1.0, 0.376], ["Si", 0.6667, 0.3333, 0.376], ["Si", 0.8333, 0.6667, 0.376], ["Si", 0.8333, 0.1667, 0.376], ["C", 0.1667, 0.6667, 0.3623], ["C", 0.3333, 0.0, 0.3623], ["C", 0.1667, 0.1667, 0.3623], ["C", 0.3333, 0.5, 0.3623], ["C", 0.5, 0.8333, 0.3623], ["C", 0.5, 0.3333, 0.3623], ["C", 0.6667, 0.6667, 0.3623], ["C", 0.8333, 0.0, 0.3623], ["C", 0.6667, 0.1667, 0.3623], ["C", 0.8333, 0.5, 0.3623], ["C", 0.0, 0.8333, 0.3623], ["C", 0.0, 0.3333, 0.3623], ["H", 0.1667, 0.6667, 0.3391], ["H", 0.3333, 0.0, 0.3391], ["H", 0.1667, 0.1667, 0.3391], ["H", 0.3333, 0.5, 0.3391], ["H", 0.5, 0.8333, 0.3391], ["H", 0.5, 0.3333, 0.3391], ["H", 0.6667, 0.6667, 0.3391], ["H", 0.8333, 0.0, 0.3391], ["H", 0.6667, 0.1667, 0.3391], ["H", 0.8333, 0.5, 0.3391], ["H", 0.0, 0.8333, 0.3391], ["H", 0.0, 0.3333, 0.3391], ["Si", 0.9938, 0.4994, 0.9989], ["Si", 0.1634, 0.8296, 0.0093], ["Si", 0.0067, 0.0027, 0.9981], ["Si", 0.1641, 0.336, 0.9979], ["Si", 0.3288, 0.6719, 0.9995], ["Si", 0.3366, 0.1677, 0.996], ["Si", 0.497, 0.5041, 0.9965], ["Si", 0.6643, 0.8329, 0.9982], ["Si", 0.5021, 0.9987, 0.0077], ["Si", 0.6659, 0.3365, 0.9987], ["Si", 0.8334, 0.6679, 0.0003], ["Si", 0.8367, 0.1673, 0.9973], ["C", 0.1616, 0.6631, 0.0149], ["C", 0.3334, 0.0001, 0.0132], ["C", 0.1711, 0.1698, 0.0118], ["C", 0.3313, 0.5039, 0.0121], ["C", 0.5, 0.8324, 0.0145], ["C", 0.4979, 0.3346, 0.0117], ["C", 0.6649, 0.6677, 0.0125], ["C", 0.835, 0.9997, 0.0116], ["C", 0.668, 0.1677, 0.0126], ["C", 0.8307, 0.5002, 0.0139], ["C", 0.0004, 0.8358, 0.0147], ["C", 0.9977, 0.334, 0.0129], ["Si", 0.1648, 0.6642, 0.0557], ["Si", 0.3334, 0.0011, 0.056], ["Si", 0.1681, 0.1686, 0.0533], ["Si", 0.333, 0.5003, 0.0534], ["Si", 0.5008, 0.8324, 0.0554], ["Si", 0.499, 0.3347, 0.0532], ["Si", 0.6658, 0.6661, 0.0536], ["Si", 0.8344, 0.0003, 0.0533], ["Si", 0.6681, 0.1673, 0.0548], ["Si", 0.8319, 0.4994, 0.0543], ["Si", 0.999, 0.8334, 0.0557], ["Si", 0.9993, 0.3328, 0.0537], ["C", 0.1667, 0.5, 0.0682], ["C", 0.3333, 0.8333, 0.0682], ["C", 0.1667, 1.0, 0.0682], ["C", 0.3333, 0.3333, 0.0682], ["C", 0.5, 0.6667, 0.0682], ["C", 0.5, 0.1667, 0.0682], ["C", 0.6667, 0.5, 0.0682], ["C", 0.8333, 0.8333, 0.0682], ["C", 0.6667, 1.0, 0.0682], ["C", 0.8333, 0.3333, 0.0682], ["C", 0.0, 0.6667, 0.0682], ["C", 0.0, 0.1667, 0.0682], ["Si", 0.1667, 0.5, 0.1092], ["Si", 0.3333, 0.8333, 0.1092], ["Si", 0.1667, 1.0, 0.1092], ["Si", 0.3333, 0.3333, 0.1092], ["Si", 0.5, 0.6667, 0.1092], ["Si", 0.5, 0.1667, 0.1092], ["Si", 0.6667, 0.5, 0.1092], ["Si", 0.8333, 0.8333, 0.1092], ["Si", 0.6667, 1.0, 0.1092], ["Si", 0.8333, 0.3333, 0.1092], ["Si", 0.0, 0.6667, 0.1092], ["Si", 0.0, 0.1667, 0.1092], ["C", 0.1667, 0.6667, 0.1229], ["C", 0.3333, 0.0, 0.1229], ["C", 0.1667, 0.1667, 0.1229], ["C", 0.3333, 0.5, 0.1229], ["C", 0.5, 0.8333, 0.1229], ["C", 0.5, 0.3333, 0.1229], ["C", 0.6667, 0.6667, 0.1229], ["C", 0.8333, 0.0, 0.1229], ["C", 0.6667, 0.1667, 0.1229], ["C", 0.8333, 0.5, 0.1229], ["C", 0.0, 0.8333, 0.1229], ["C", 0.0, 0.3333, 0.1229], ["Si", 0.1667, 0.6667, 0.1639], ["Si", 0.3333, 0.0, 0.1639], ["Si", 0.1667, 0.1667, 0.1639], ["Si", 0.3333, 0.5, 0.1639], ["Si", 0.5, 0.8333, 0.1639], ["Si", 0.5, 0.3333, 0.1639], ["Si", 0.6667, 0.6667, 0.1639], ["Si", 0.8333, 0.0, 0.1639], ["Si", 0.6667, 0.1667, 0.1639], ["Si", 0.8333, 0.5, 0.1639], ["Si", 0.0, 0.8333, 0.1639], ["Si", 0.0, 0.3333, 0.1639], ["C", 1.0, 0.5, 0.1774], ["C", 0.1667, 0.8333, 0.1774], ["C", 0.0, 0.0, 0.1774], ["C", 0.1667, 0.3333, 0.1774], ["C", 0.3333, 0.6667, 0.1774], ["C", 0.3333, 0.1667, 0.1774], ["C", 0.5, 0.5, 0.1774], ["C", 0.6667, 0.8333, 0.1774], ["C", 0.5, 1.0, 0.1774], ["C", 0.6667, 0.3333, 0.1774], ["C", 0.8333, 0.6667, 0.1774], ["C", 0.8333, 0.1667, 0.1774], ["Si", 1.0, 0.5, 0.2185], ["Si", 0.1667, 0.8333, 0.2185], ["Si", 0.0, 0.0, 0.2185], ["Si", 0.1667, 0.3333, 0.2185], ["Si", 0.3333, 0.6667, 0.2185], ["Si", 0.3333, 0.1667, 0.2185], ["Si", 0.5, 0.5, 0.2185], ["Si", 0.6667, 0.8333, 0.2185], ["Si", 0.5, 1.0, 0.2185], ["Si", 0.6667, 0.3333, 0.2185], ["Si", 0.8333, 0.6667, 0.2185], ["Si", 0.8333, 0.1667, 0.2185], ["C", 0.1667, 0.6667, 0.2322], ["C", 0.3333, 0.0, 0.2322], ["C", 0.1667, 0.1667, 0.2322], ["C", 0.3333, 0.5, 0.2322], ["C", 0.5, 0.8333, 0.2322], ["C", 0.5, 0.3333, 0.2322], ["C", 0.6667, 0.6667, 0.2322], ["C", 0.8333, 0.0, 0.2322], ["C", 0.6667, 0.1667, 0.2322], ["C", 0.8333, 0.5, 0.2322], ["C", 0.0, 0.8333, 0.2322], ["C", 0.0, 0.3333, 0.2322], ["H", 0.1667, 0.6667, 0.2554], ["H", 0.3333, 0.0, 0.2554], ["H", 0.1667, 0.1667, 0.2554], ["H", 0.3333, 0.5, 0.2554], ["H", 0.5, 0.8333, 0.2554], ["H", 0.5, 0.3333, 0.2554], ["H", 0.6667, 0.6667, 0.2554], ["H", 0.8333, 0.0, 0.2554], ["H", 0.6667, 0.1667, 0.2554], ["H", 0.8333, 0.5, 0.2554], ["H", 0.0, 0.8333, 0.2554], ["H", 0.0, 0.3333, 0.2554], ["O", 0.2602, 0.5344, 0.9105], ["Er", 0.6858, 0.4644, 0.6619], ["O", 0.8823, 0.1515, 0.7891], ["O", 0.8807, 0.8833, 0.8463], ["O", 0.5128, 0.5057, 0.6325], ["O", 0.992, 0.1823, 0.9058], ["Er", 0.6466, 0.462, 0.7881], ["Er", 0.9613, 0.5809, 0.7303], ["O", 0.1665, 0.8382, 0.6343], ["O", 0.5408, 0.3587, 0.9148], ["O", 0.1431, 0.2187, 0.7389], ["O", 0.7441, 0.3496, 0.8096], ["O", 0.677, 0.6569, 0.6842], ["O", 0.0453, 0.6429, 0.7765], ["O", 0.1775, 0.1821, 0.8265], ["La", 0.0024, 0.4254, 0.7959], ["O", 0.9543, 0.7813, 0.7194], ["La", 0.7692, 0.5381, 0.9272], ["O", 0.5531, 0.2397, 0.6835], ["Er", 0.3442, 0.0576, 0.6632], ["O", 0.1529, 0.3346, 0.963], ["Er", 0.2277, 0.4733, 0.7278], ["O", 0.1129, 0.7213, 0.8396], ["O", 0.9969, 0.0002, 0.6299], ["O", 0.2371, 0.4583, 0.6819], ["O", 0.0788, 0.4037, 0.8478], ["O", 0.6407, 0.8343, 0.9632], ["Er", 0.5463, 0.2294, 0.7304], ["O", 0.428, 0.914, 0.9148], ["O", 0.858, 0.6892, 0.9662], ["O", 0.01, 0.4769, 0.6288], ["La", 0.1322, 0.8529, 0.9325], ["Er", 0.1238, 0.9973, 0.7285], ["O", 0.3471, 0.1418, 0.9611], ["O", 0.9993, 0.3946, 0.743], ["La", 0.6238, 0.0739, 0.7988], ["O", 0.8249, 0.6449, 0.6296], ["Er", 0.5072, 0.6794, 0.6608], ["O", 0.8648, 0.1716, 0.6291], ["O", 0.6259, 0.829, 0.8929], ["O", 0.401, 0.8527, 0.7762], ["Er", 0.9922, 0.3583, 0.9326], ["La", 0.8409, 0.9609, 0.9298], ["O", 0.5219, 0.5107, 0.8226], ["La", 0.9517, 0.1423, 0.8572], ["Er", 0.7186, 0.7042, 0.7308], ["O", 0.7516, 0.5879, 0.8694], ["Er", 0.2414, 0.2276, 0.7811], ["O", 0.2467, 0.4399, 0.7899], ["O", 0.5034, 0.8635, 0.6846], ["O", 0.7166, 0.4776, 0.741], ["O", 0.3988, 0.996, 0.8296], ["Er", 0.516, 0.9486, 0.8679], ["O", 0.3222, 0.7123, 0.9664], ["Er", 0.4485, 0.7326, 0.9293], ["O", 0.1432, 0.0435, 0.6819], ["La", 0.8794, 0.9211, 0.7933], ["O", 0.0384, 0.6419, 0.9018], ["La", 0.9304, 0.8151, 0.6653], ["La", 0.1456, 0.6212, 0.6639], ["O", 0.46, 0.6541, 0.7373], ["O", 0.9121, 0.8066, 0.9127], ["O", 0.1983, 0.6638, 0.7169], ["O", 0.6652, 0.8398, 0.6318], ["O", 0.6493, 0.1093, 0.7423], ["O", 0.505, 0.1449, 0.8798], ["O", 0.6783, 0.321, 0.6297], ["Er", 0.3029, 0.4213, 0.8402], ["O", 0.1373, 0.9826, 0.7779], ["O", 0.9063, 0.5582, 0.6823], ["O", 0.7229, 0.1216, 0.8518], ["O", 0.67, 0.3293, 0.9642], ["O", 0.3403, 0.016, 0.7193], ["La", 0.0891, 0.2173, 0.66], ["O", 0.0229, 0.9913, 0.9636], ["Er", 0.2116, 0.8394, 0.7983], ["La", 0.711, 0.3445, 0.8632], ["O", 0.8966, 0.1465, 0.6901], ["O", 0.3906, 0.6643, 0.8512], ["O", 0.1735, 0.9627, 0.8884], ["O", 0.3193, 0.1808, 0.6308], ["O", 0.3378, 0.6607, 0.6305], ["Er", 0.4119, 0.8506, 0.727], ["O", 0.3187, 0.304, 0.8754], ["O", 0.484, 0.0102, 0.6312], ["O", 0.9961, 0.511, 0.9642], ["O", 0.703, 0.6855, 0.7784], ["Er", 0.8836, 0.1545, 0.7373], ["O", 0.7865, 0.3199, 0.9103], ["O", 0.4571, 0.2767, 0.7704], ["O", 0.4899, 0.5112, 0.9614], ["Er", 0.3077, 0.1109, 0.8578], ["La", 0.4686, 0.6743, 0.7889], ["Er", 0.645, 0.7159, 0.8543], ["O", 0.6425, 0.868, 0.8171], ["Er", 0.9755, 0.7677, 0.8689], ["O", 0.8443, 0.9354, 0.7435], ["La", 0.3174, 0.3392, 0.9248], ["Er", 0.5521, 0.1768, 0.9277], ["O", 0.8385, 0.1685, 0.962], ["La", 0.6853, 0.0944, 0.6633], ["Er", 0.1787, 0.6056, 0.8715]]}, "definitions": "The barrier for holes is the channel's valence edge less the insulator's, and that for electrons is the insulator's conduction edge less the channel's. By our own rule, the glass's valence edge passes over one filled level for every 20 anions, which in oxides usually puts it 0.2 to 0.7 eV under the highest, and with nitrogen can put it further. Its conduction edge passes over up to as many empty levels that are spread over fewer than ten atoms.", "run_times": ["r²SCAN and HSE06 on the channel's crystal in our DFT code (8 atoms): 8 s on 16 vCPUs (Intel Xeon).", "melt, quench and vibrations of the glass with PET-MAD, 6 runs (95 atoms): 1,516 to 1,742 s each on 4 vCPUs (AMD EPYC).", "r²SCAN relaxation of the glass in our DFT code, 6 runs (95 atoms): 236 to 958 s each on 16 vCPUs (Intel Xeon).", "levels of the glass in our DFT code, once with HSE06 and twice with dielectric-dependent PBE0, 6 runs (95 atoms): 348 to 632 s each on 16 vCPUs (Intel Xeon).", "melt and quench of the insulator on the channel with PET-MAD, 10 runs (270 atoms): 1,039 to 1,604 s each on 16 vCPUs (AMD EPYC).", "r²SCAN relaxation of the stack in our DFT code, 10 runs (366 atoms): 341 to 584 s each on 16 vCPUs (Intel Xeon)."]}